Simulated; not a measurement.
{"formula": "RhPd4Zn5", "space_group": "P4/mmm", "property": "electron–phonon coupling and superconductivity", "method": {"name": "Harmonic phonons and their coupling to the electrons by linear response in r²SCAN, without spin–orbit coupling, and then the isotropic Eliashberg equations, with an assumed μ* of 0.13, the conventional value (arXiv:cond-mat/9604124), which we take at the phonons' root mean square energy", "program": "dft", "known_error": "In our tests on 39 superconductors it gave 0.3 to 5.5 times the measured transition temperature, and typically 1.3 times, on 20 its λ was typically 1.5 times the value inferred from experiment, and a few metals that hardly superconduct, or don't, got transitions of up to 12 K."}, "notes": ["The mesh of phonons stands for a supercell 12 Å wide. The electrons' smearing of 0.4 eV, with which the phonons were calculated, can hide a weak charge-density wave. For the sums over the Fermi surface, the phonons and their coupling were interpolated onto a much denser mesh.", "A transition temperature of zero means that none was found down to 0.1 K."], "structure": {"cell": {"a": 3.051, "c": 14.798}, "sites": [["Rh", "1a", 0, 0, 0], ["Pd", "2g", 0, 0, 0.1996], ["Pd", "2g", 0, 0, 0.3998], ["Zn", "1d", 0.5, 0.5, 0.5], ["Zn", "2h", 0.5, 0.5, 0.0958], ["Zn", "2h", 0.5, 0.5, 0.2987]], "relaxed_in": "r²SCAN", "starting_structure": "a calculated one from the Alexandria database"}, "values": {"electron_phonon_coupling_lambda": 0.2, "lambda_by_the_element_that_moves": {"Rh": 0.02, "Pd": 0.1, "Zn": 0.08}, "three_lowest_branches_share_of_lambda_percent": 36, "most_strongly_coupled_share_of_the_zone_that_gives_half_of_lambda_percent": 28, "superconducting_temperature_K": 0.0, "superconducting_temperature_at_other_mu_star_K": {"0.10": 0, "0.16": 0}, "superconducting_temperature_anisotropic_K": 0.0, "sommerfeld_coefficient_with_phonon_enhancement_mJ_per_K2_per_mol_of_formula_units": 7.2, "states_of_both_spins_at_fermi_level_per_eV_per_atom": 0.25, "plasma_energy_eV": 5.8, "root_mean_square_fermi_speed_1e6_m_per_s": 0.84, "coupling_weighted_logarithmic_mean_phonon_energy_meV": 9.7, "coupling_weighted_root_mean_square_phonon_energy_meV": 15, "lambda_times_mean_square_phonon_energy_meV2": 45, "phonon_energy_below_which_half_of_lambda_lies_meV": 12, "highest_phonon_energy_meV": 30}, "ground_state": {"method": "r²SCAN", "program": "dft", "energy_above_hull_meV_per_atom": 9, "magnetic_order": "none"}, "notes_on_the_results": {"notes": ["With an eighth of the points on the mesh for the Fermi surface, λ comes out 6% higher. That is usually mostly the coarser mesh's own error, and no error bar. The full mesh's density of states is within 3% of the converged one. There were 2 runs, in which the phonons' mesh, the k-points and the Fermi surface's mesh stood for supercells of the following widths. The run at 12, 37 and 98 Å gave this result. At 15, 30 and 118 Å, some phonons came out imaginary between the calculated wavevectors, and λ was 0.19. No larger mesh was tried, by our limits on a calculation's memory and time. Since another run had very soft or imaginary phonons, the crystal may be nearly unstable, and the result is rougher than usual. At q = (0, 0, 0.5), q = (0.5, 0, 0.5) and q = (0.5, 0.5, 0.5) in the reciprocal axes of the cell that is given, where a distortion would double the primitive cell, the phonons are merely interpolated, so an instability there could be missed. Correcting the interpolated phonons on a finer mesh of k-points moves λ by an estimated 27%, so it is rougher than usual."]}, "run_times": {"this_property": ["r²SCAN single point, 2 runs (10 atoms): 9 s (64 k-points) and 30 s (676 k-points) on 4 vCPUs (Intel Xeon).", "r²SCAN relaxation (10 atoms, 288 k-points, 4 steps): 28 s on 4 vCPUs (Intel Xeon).", "r²SCAN DFPT electron–phonon coupling with its ground state, Boltzmann resistivity and Eliashberg equations, 2 runs (10 atoms): 19 min (432 k-points, 16-point q-mesh, 8,192-point fine k- and q-mesh) and 22 min (200 k-points, 25-point q-mesh, 12,800-point fine k- and q-mesh) on 60 vCPUs (Intel Xeon).", "Together these used 41 vCPU-hours."]}}